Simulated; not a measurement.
{"material": "amorphous SiO₂/largely crystalline HfO₂ with an oxide layer of 50% Al and 50% Tc", "family": "dipole layers between amorphous silica and largely crystalline hafnia", "design": {"dopant": "Tc", "codopant": "Al", "share": 50}, "added_cations_1e14_per_cm2": {"Al": 3.63, "Tc": 3.63}, "method": "Learned potentials made this structure. NEP89 quenched the two films, and PET-MAD relaxed them, and then, with every mass set to 25 u, melted the middle of the stack at 5000 K, held it at 3200 K for 4.5 ps, cooled it to 1400 K in 9 ps and then to 100 K, and relaxed it. r²SCAN at 500 eV (PAW, Γ point, dipole correction) then relaxed it for up to 12 steps, towards 0.12 eV/Å. Atoms tagged 0 stayed where the potentials put them, and those tagged 2 moved as one body. The undoped stacks' and crystalline oxides' values were calculated beforehand in the DFT code, with the same PAW files. A threshold shift is the vacuum step of a blank, which is the same stack with a layer of HfO₂, less this stack's. In trials with Tc alone, no chain of bonds joined the silica to the hafnia in 8 of 11 cells. The shift of such a cell is that of two separate faces with the oxide between them, and not of a bonded gate stack.", "check_against_measurements": "This method missed its check: for six elements, differences between mean shifts were 0.32 V off, where 0.25 was allowed and predicting no change gives 0.44. That supports a large change's direction, and not its size. The other quantities are unchecked. Measured with Al alone, in other stacks: +40 mV for each 10¹⁴/cm² (Suarez-Segovia et al., IEEE Electron Device Letters), and +0.12 V for 0.56 nm of its oxide (Zheng et al., IEEE Transactions on Electron Devices, 2022). No measured shift was compared for Tc.", "limits": "There is no silicon channel, gate metal or fixed charge, and the layer was put at the interface by hand. The potentials have no explicit long-range electrostatics. PET-MAD's energies favour large dipoles more than r²SCAN's do, so it probably exaggerates differences between layers. The slab's free faces can set its gap. The melt's height is fixed by an assumed volume for each oxide, which the added thickness mostly repeats.", "note": "This is one small glass. Its step scatters from glass to glass by 0.6 to 1.2 V, depending on the layer, so only the mean of many is a prediction. A state's shares are as the DFT code divides it among the atoms, and another division would give other shares.", "zero_of_the_shifts": "The blank only adds HfO₂ to HfO₂, which should shift nothing, yet its vacuum step lies 0.26 ± 0.05 V from that of the stack with no layer, for an unknown cause. So the zero of these shifts is unsure by about that much, and those from the blank were mostly more negative than the measured ones.", "r2SCAN": {"vacuum_step_hafnia_less_silica_eV": -0.781, "slab_gap_eV": 1.341, "highest_filled_state_shares": {"O": 0.96, "Si": 0.0, "Hf": 0.04, "Tc": 0.0, "Al": 0.0}, "lowest_empty_state_shares": {"O": 0.5, "Si": 0.0, "Hf": 0.01, "Tc": 0.48, "Al": 0.01}, "threshold_shift_V": -0.811, "largest_force_left_eV_per_angstrom": 0.066, "dopants": {"Al": {"effective_coordination_number": 3.78, "oxygen_bond_angstrom": 1.764, "share_of_its_oxygens_on_Si": 0.12, "share_of_its_oxygens_on_Hf": 0.56}, "Tc": {"effective_coordination_number": 3.96, "oxygen_bond_angstrom": 1.724, "share_of_its_oxygens_on_Si": 0.0, "share_of_its_oxygens_on_Hf": 0.31}}, "Si_O_Si_bridges": 46, "oxygens_on_one_Si": 4, "O_O_bonds": 0}, "structure_from_the_learned_potentials": {"cell_angstrom": [10.5, 10.5, 30.0], "elements": "O O O Si O Si O Si O O O Si Si O Si O Si O O Si O O O Si Si O O O Si Si O Si O Si O Si O Si O Si O O Si O Si O O O O Si O O O O O O O O O O Si O Si O Si O O O O O Si O O O O O Hf O Hf Hf Hf Hf O O O O Hf O O Hf O O Hf O O Hf O O Hf O O O Hf O O O O Hf O Hf Hf O O O Hf O Hf O Hf O Hf O O Hf O O O O O O O O O O Hf Hf O Hf O Hf O O Hf O O O Tc O O O O Tc O O O O O Al O O O O O O Tc Al O Tc Al O O Al", "tags": "0001011001011100000101101101110001101010100110110100101011000011010100011111211122112121222222122211211121212212221112121112222121121121221221121111111111111111111111111111", "positions_angstrom": [[5.747, 2.725, 7.387], [1.735, 3.892, 5.418], [0.318, 4.396, 7.565], [6.446, 2.899, 8.827], [6.294, 5.914, 7.247], [5.351, 3.438, 11.441], [2.394, 4.324, 9.457], [0.259, 4.372, 5.938], [9.318, 0.576, 5.157], [9.674, 4.789, 12.558], [5.131, 6.697, 5.151], [0.274, 8.908, 11.602], [0.938, 4.91, 8.953], [0.503, 2.604, 11.74], [8.843, 1.992, 5.817], [10.344, 5.91, 5.534], [7.461, 5.685, 8.349], [9.013, 8.357, 5.797], [1.593, 8.544, 7.521], [5.748, 9.054, 11.201], [6.5, 4.325, 5.196], [2.947, 8.417, 9.649], [1.669, 8.388, 12.252], [5.953, 2.95, 5.798], [1.48, 8.056, 9.044], [0.242, 0.006, 11.978], [3.918, 0.04, 8.384], [10.334, 4.489, 10.055], [0.296, 4.221, 11.597], [4.177, 8.947, 8.72], [9.634, 3.344, 5.327], [9.035, 6.769, 5.999], [1.346, 0.962, 8.189], [3.04, 4.764, 10.904], [6.036, 2.089, 11.98], [6.416, 5.857, 5.618], [0.384, 8.78, 9.976], [2.049, 9.017, 6.038], [7.071, 1.601, 9.592], [10.226, 0.905, 8.22], [6.861, 6.313, 9.726], [4.352, 7.884, 7.49], [3.193, 3.701, 6.146], [1.15, 6.5, 8.956], [5.806, 6.149, 10.97], [0.735, 9.336, 5.181], [0.106, 6.597, 14.773], [6.177, 4.803, 11.833], [9.304, 1.963, 7.386], [7.161, 1.203, 11.189], [8.743, 6.346, 7.571], [9.842, 10.011, 7.493], [1.706, 5.058, 11.81], [4.4, 3.028, 5.233], [5.517, 8.917, 9.601], [3.531, 5.275, 6.627], [5.28, 3.411, 9.813], [3.786, 3.609, 11.799], [7.236, 1.981, 5.482], [2.794, 10.474, 6.146], [9.833, 9.723, 5.893], [7.792, 6.409, 5.043], [10.078, 1.34, 11.339], [8.571, 1.587, 11.866], [3.943, 6.858, 6.254], [9.877, 1.09, 9.762], [7.516, 4.09, 8.666], [2.35, 3.66, 17.738], [2.828, 7.73, 5.44], [3.059, 2.506, 7.269], [2.815, 0.906, 7.498], [6.943, 10.117, 11.412], [2.205, 8.107, 21.333], [9.05, 2.801, 21.322], [0.527, 8.34, 19.25], [9.256, 0.43, 20.559], [0.468, 5.581, 24.526], [3.599, 3.128, 15.443], [9.293, 6.511, 13.386], [0.508, 1.402, 20.606], [2.219, 8.245, 23.422], [7.467, 5.581, 24.526], [3.585, 8.039, 19.127], [4.971, 5.422, 15.344], [7.468, 6.834, 22.943], [5.756, 0.2, 21.041], [9.217, 8.244, 23.425], [4.166, 0.079, 18.698], [7.465, 4.11, 23.139], [5.714, 2.994, 23.428], [0.466, 9.36, 23.139], [9.216, 4.433, 24.954], [7.468, 0.329, 24.532], [7.465, 1.583, 22.951], [2.95, 9.923, 14.31], [0.467, 0.328, 24.533], [5.722, 9.682, 24.954], [2.217, 4.431, 24.956], [4.102, 1.247, 20.909], [2.241, 2.734, 21.288], [7.47, 9.362, 23.135], [5.81, 2.799, 21.376], [2.132, 9.435, 19.224], [7.019, 5.025, 20.048], [5.712, 1.626, 24.905], [1.906, 5.748, 20.321], [2.215, 6.874, 24.894], [8.844, 4.003, 19.766], [5.717, 6.876, 24.896], [3.966, 5.581, 24.524], [0.381, 2.623, 17.394], [3.964, 4.108, 23.136], [9.215, 9.68, 24.957], [9.218, 1.624, 24.905], [2.573, 3.948, 19.697], [0.387, 3.197, 19.476], [7.567, 6.854, 20.848], [2.214, 1.621, 24.907], [7.702, 2.494, 17.032], [5.714, 4.436, 24.95], [0.433, 7.108, 20.777], [9.136, 8.043, 21.374], [1.579, 1.296, 15.979], [2.215, 2.991, 23.431], [0.467, 6.833, 22.941], [3.967, 6.834, 22.941], [2.219, 9.679, 24.952], [0.413, 3.905, 15.918], [9.219, 6.874, 24.898], [8.757, 8.553, 16.407], [4.221, 2.632, 19.487], [0.467, 1.581, 22.949], [5.527, 8.872, 16.888], [4.337, 5.046, 20.105], [9.215, 2.993, 23.43], [3.818, 6.917, 20.684], [3.964, 1.582, 22.949], [5.72, 8.245, 23.422], [0.221, 9.639, 14.948], [3.969, 0.328, 24.532], [3.972, 9.361, 23.138], [9.45, 5.744, 20.417], [7.459, 1.224, 20.854], [0.467, 4.108, 23.139], [6.983, 10.188, 18.844], [8.012, 7.668, 18.91], [3.812, 4.484, 16.386], [7.176, 3.636, 15.576], [7.443, 6.135, 16.76], [10.201, 6.341, 17.396], [4.453, 9.641, 11.951], [5.645, 10.275, 17.799], [2.315, 0.198, 20.822], [2.08, 9.248, 16.968], [9.06, 3.792, 17.812], [9.541, 8.068, 12.166], [6.003, 1.134, 16.757], [0.744, 5.569, 15.986], [6.009, 7.548, 11.775], [7.16, 2.575, 19.182], [4.177, 5.946, 10.674], [5.738, 7.62, 21.171], [2.511, 5.749, 16.275], [1.07, 0.817, 18.713], [1.678, 10.148, 15.562], [5.642, 3.783, 19.859], [9.302, 1.488, 16.732], [8.669, 7.202, 17.377], [3.011, 9.284, 12.694], [7.542, 6.252, 14.112], [4.991, 4.224, 17.63], [6.748, 5.267, 15.257]]}, "structure_after_r2SCAN": {"cell_angstrom": [10.5, 10.5, 30.0], "elements": "O O O Si O Si O Si O O O Si Si O Si O Si O O Si O O O Si Si O O O Si Si O Si O Si O Si O Si O Si O O Si O Si O O O O Si O O O O O O O O O O Si O Si O Si O O O O O Si O O O O O Hf O Hf Hf Hf Hf O O O O Hf O O Hf O O Hf O O Hf O O Hf O O O Hf O O O O Hf O Hf Hf O O O Hf O Hf O Hf O Hf O O Hf O O O O O O O O O O Hf Hf O Hf O Hf O O Hf O O O Tc O O O O Tc O O O O O Al O O O O O O Tc Al O Tc Al O O Al", "tags": "0001011001011100000101101101110001101010100110110100101011000011010100011111211122112121222222122211211121212212221112121112222121121121221221121111111111111111111111111111", "positions_angstrom": [[5.747, 2.725, 7.387], [1.735, 3.892, 5.418], [0.318, 4.396, 7.565], [6.43, 2.914, 8.829], [6.294, 5.914, 7.247], [5.304, 3.473, 11.423], [2.345, 4.391, 9.457], [0.259, 4.372, 5.938], [9.318, 0.576, 5.157], [9.68, 4.965, 12.631], [5.131, 6.697, 5.151], [0.294, 9.025, 11.672], [0.881, 4.96, 8.96], [0.402, 2.723, 11.764], [8.843, 1.992, 5.817], [10.344, 5.91, 5.534], [7.461, 5.685, 8.349], [9.013, 8.357, 5.797], [1.593, 8.544, 7.521], [5.692, 9.058, 11.283], [6.5, 4.325, 5.196], [2.928, 8.401, 9.648], [1.678, 8.587, 12.395], [5.953, 2.95, 5.798], [1.451, 8.092, 9.06], [0.184, 0.123, 12.003], [3.918, 0.04, 8.384], [10.276, 4.583, 10.079], [0.242, 4.346, 11.628], [4.156, 8.942, 8.731], [9.634, 3.344, 5.327], [9.035, 6.769, 5.999], [1.346, 0.962, 8.189], [3.003, 4.828, 10.898], [5.953, 2.107, 11.965], [6.416, 5.857, 5.618], [0.413, 8.84, 10.045], [2.049, 9.017, 6.038], [7.018, 1.6, 9.592], [10.226, 0.905, 8.22], [6.85, 6.319, 9.719], [4.352, 7.884, 7.49], [3.193, 3.701, 6.146], [1.054, 6.553, 8.946], [5.796, 6.171, 10.966], [0.735, 9.336, 5.181], [0.074, 6.858, 14.903], [6.148, 4.819, 11.827], [9.304, 1.963, 7.386], [7.092, 1.223, 11.194], [8.743, 6.346, 7.571], [9.842, 10.011, 7.493], [1.679, 5.145, 11.803], [4.4, 3.028, 5.233], [5.447, 8.934, 9.683], [3.531, 5.275, 6.627], [5.259, 3.447, 9.795], [3.738, 3.649, 11.766], [7.236, 1.981, 5.482], [2.794, 10.474, 6.146], [9.833, 9.723, 5.893], [7.792, 6.409, 5.043], [10.02, 1.435, 11.337], [8.501, 1.651, 11.842], [3.943, 6.858, 6.254], [9.878, 1.146, 9.757], [7.516, 4.09, 8.666], [2.343, 4.183, 18.096], [2.828, 7.73, 5.44], [3.059, 2.506, 7.269], [2.815, 0.906, 7.498], [6.88, 10.144, 11.45], [2.183, 8.593, 21.707], [9.038, 3.29, 21.704], [0.537, 8.789, 19.588], [9.244, 0.923, 20.94], [0.448, 6.051, 24.908], [3.585, 3.502, 15.849], [9.283, 6.669, 13.507], [0.492, 1.886, 20.992], [2.199, 8.716, 23.804], [7.446, 6.052, 24.908], [3.579, 8.535, 19.497], [4.943, 5.796, 15.624], [7.448, 7.304, 23.325], [5.724, 0.701, 21.422], [9.197, 8.715, 23.806], [4.143, 0.576, 19.067], [7.445, 4.58, 23.52], [5.694, 3.464, 23.81], [0.446, 9.83, 23.521], [9.195, 4.904, 25.336], [7.448, 0.8, 24.914], [7.445, 2.053, 23.333], [2.845, 10.236, 14.505], [0.447, 0.799, 24.915], [5.701, 10.152, 25.336], [2.197, 4.902, 25.338], [4.069, 1.739, 21.284], [2.233, 3.222, 21.661], [7.45, 9.833, 23.517], [5.797, 3.278, 21.75], [2.113, 9.914, 19.582], [7.011, 5.493, 20.418], [5.692, 2.096, 25.287], [1.896, 6.244, 20.678], [2.195, 7.344, 25.276], [8.84, 4.476, 20.142], [5.697, 7.347, 25.278], [3.946, 6.052, 24.906], [0.37, 3.05, 17.77], [3.943, 4.578, 23.518], [9.195, 10.151, 25.339], [9.198, 2.094, 25.287], [2.56, 4.446, 20.071], [0.378, 3.658, 19.844], [7.554, 7.319, 21.231], [2.194, 2.092, 25.289], [7.711, 2.944, 17.432], [5.694, 4.906, 25.332], [0.417, 7.595, 21.15], [9.109, 8.515, 21.735], [1.547, 1.691, 16.23], [2.195, 3.461, 23.813], [0.446, 7.303, 23.323], [3.947, 7.304, 23.323], [2.199, 10.15, 25.334], [0.413, 4.277, 16.247], [9.199, 7.345, 25.28], [8.614, 9.0, 16.705], [4.207, 3.13, 19.852], [0.446, 2.052, 23.331], [5.456, 9.343, 17.24], [4.322, 5.534, 20.509], [9.195, 3.464, 23.812], [3.8, 7.412, 21.063], [3.944, 2.053, 23.331], [5.7, 8.716, 23.804], [0.161, 10.024, 15.31], [3.949, 0.799, 24.914], [3.951, 9.832, 23.52], [9.449, 6.208, 20.795], [7.437, 1.708, 21.253], [0.447, 4.579, 23.521], [6.925, 10.552, 19.262], [8.041, 8.011, 19.201], [3.768, 4.912, 16.717], [7.158, 4.031, 15.943], [7.377, 6.56, 16.988], [10.159, 6.819, 17.559], [4.434, 9.596, 12.131], [5.62, 10.714, 18.191], [2.282, 0.678, 21.187], [2.094, 9.716, 17.261], [9.059, 4.266, 18.175], [9.568, 8.173, 12.242], [6.033, 1.573, 17.172], [0.713, 5.945, 16.213], [6.025, 7.548, 11.798], [7.154, 3.035, 19.555], [4.167, 5.982, 10.666], [5.731, 8.093, 21.536], [2.472, 6.175, 16.494], [1.067, 1.297, 19.059], [1.65, 10.545, 15.831], [5.623, 4.274, 20.256], [9.303, 1.915, 17.152], [8.598, 7.612, 17.62], [2.998, 9.443, 12.956], [7.538, 6.498, 14.294], [4.932, 4.73, 17.983], [6.712, 5.623, 15.507]]}, "run_times": ["melt and quench of 2 cells with the learned potential PET-MAD, 64 runs (172 atoms): 3,551 to 6,414 s each on 4 vCPUs (AMD EPYC, Intel Xeon).", "r²SCAN relaxation, 128 runs (172 atoms): 168 to 1,793 s each on 16 vCPUs (AMD EPYC, Intel Xeon).", "HSE06 single point, 2 runs (172 atoms): 1,101 to 1,253 s each on 16 vCPUs (AMD EPYC, Intel Xeon)."]}